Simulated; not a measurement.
{"material": "amorphous SiO₂/largely crystalline HfO₂ with an oxide layer of 50% Ra and 50% Zr", "family": "dipole layers between amorphous silica and largely crystalline hafnia", "design": {"dopant": "Zr", "codopant": "Ra", "share": 50}, "added_cations_1e14_per_cm2": {"Ra": 3.63, "Zr": 3.63}, "method": "Learned potentials made this structure. NEP89 quenched the two films, and PET-MAD relaxed them, and then, with every mass set to 25 u, melted the middle of the stack at 5000 K, held it at 3200 K for 4.5 ps, cooled it to 1400 K in 9 ps and then to 100 K, and relaxed it. r²SCAN at 500 eV (PAW, Γ point, dipole correction) then relaxed it for up to 12 steps, towards 0.12 eV/Å. Atoms tagged 0 stayed where the potentials put them, and those tagged 2 moved as one body. The undoped stacks' and crystalline oxides' values were calculated beforehand in the DFT code, with the same PAW files. A threshold shift is the vacuum step of a blank, which is the same stack with a layer of HfO₂, less this stack's.", "check_against_measurements": "This method missed its check: for six elements, differences between mean shifts were 0.32 V off, where 0.25 was allowed and predicting no change gives 0.44. That supports a large change's direction, and not its size. The other quantities are unchecked. No measured shift was compared for Ra. No measured shift was compared for Zr.", "limits": "There is no silicon channel, gate metal or fixed charge, and the layer was put at the interface by hand. The potentials have no explicit long-range electrostatics. PET-MAD's energies favour large dipoles more than r²SCAN's do, so it probably exaggerates differences between layers. The slab's free faces can set its gap. The melt's height is fixed by an assumed volume for each oxide, which the added thickness mostly repeats.", "note": "This is one small glass. Its step scatters from glass to glass by 0.6 to 1.2 V, depending on the layer, so only the mean of many is a prediction. A state's shares are as the DFT code divides it among the atoms, and another division would give other shares.", "zero_of_the_shifts": "The blank only adds HfO₂ to HfO₂, which should shift nothing, yet its vacuum step lies 0.26 ± 0.05 V from that of the stack with no layer, for an unknown cause. So the zero of these shifts is unsure by about that much, and those from the blank were mostly more negative than the measured ones.", "threshold_shift_of_all_cells_V": {"mean": -0.737, "standard_error": 0.071, "cells": 128, "mean_from_the_stack_with_no_layer": -0.472}, "r2SCAN": {"vacuum_step_hafnia_less_silica_eV": -1.228, "slab_gap_eV": 4.166, "highest_filled_state_shares": {"O": 0.95, "Si": 0.04, "Hf": 0.0, "Ra": 0.01, "Zr": 0.0}, "lowest_empty_state_shares": {"O": 0.41, "Si": 0.01, "Hf": 0.27, "Ra": 0.05, "Zr": 0.27}, "threshold_shift_V": -0.39, "largest_force_left_eV_per_angstrom": 0.98, "dopants": {"Ra": {"effective_coordination_number": 5.29, "oxygen_bond_angstrom": 2.762, "share_of_its_oxygens_on_Si": 0.47, "share_of_its_oxygens_on_Hf": 0.58}, "Zr": {"effective_coordination_number": 5.05, "oxygen_bond_angstrom": 2.053, "share_of_its_oxygens_on_Si": 0.33, "share_of_its_oxygens_on_Hf": 0.71}}, "Si_O_Si_bridges": 41, "oxygens_on_one_Si": 14, "O_O_bonds": 0}, "structure_from_the_learned_potentials": {"cell_angstrom": [10.5, 10.5, 30.0], "elements": "O O O O Si O Si O O O O O Si O O Si Si Si O Si Si O O O Si O Si O O Si O O O Si O O O O O Si Si O O Si O O O O O Si Si O O O O O O Si Si O Si O O O Si Si O O Si O O Si O O Hf Hf O O O O O O O O O Hf Hf O Hf O Hf Hf Hf Hf O O Hf O Hf O O O O O O O O Hf Hf O Hf Hf Hf O O O Hf O O O O O O Hf O Hf O O O O O O Hf Hf O O O Hf O O O O Hf Hf O Ra Zr O O O O O O O Ra O Zr Ra O O O Zr Ra Zr", "tags": "10110000110111101011100100001110110111110001000101110100000011100101001011211212112221121211122221221211121222221122222121121111121221211112221211111111111111111111", "positions_angstrom": [[4.59, 9.043, 10.795], [8.443, 6.073, 8.004], [9.702, 6.563, 10.501], [6.09, 0.136, 12.359], [9.724, 2.888, 8.485], [2.887, 0.908, 8.19], [4.263, 3.494, 7.158], [10.034, 6.24, 5.994], [0.961, 9.349, 10.133], [0.381, 3.292, 11.438], [4.219, 4.968, 6.491], [1.395, 4.616, 15.049], [3.516, 1.828, 9.446], [4.609, 6.315, 10.836], [2.106, 9.776, 12.506], [7.697, 0.242, 6.015], [1.87, 3.877, 11.205], [8.454, 5.959, 6.371], [0.064, 0.662, 11.769], [4.014, 7.75, 11.552], [7.335, 6.357, 17.154], [3.634, 6.554, 8.352], [2.22, 6.694, 6.188], [2.354, 4.598, 12.592], [1.938, 1.7, 7.103], [7.77, 4.581, 5.781], [6.352, 8.117, 6.275], [4.83, 7.526, 6.13], [8.57, 2.319, 12.216], [8.436, 2.478, 13.84], [7.642, 4.929, 10.321], [3.028, 2.708, 6.402], [8.919, 8.835, 9.208], [8.867, 5.496, 9.503], [8.655, 2.882, 7.298], [9.356, 1.892, 9.731], [10.275, 8.517, 12.294], [4.292, 7.851, 13.106], [2.62, 2.371, 10.812], [9.838, 2.038, 11.258], [7.491, 9.409, 8.658], [9.236, 10.458, 5.572], [0.541, 7.594, 8.089], [0.732, 9.664, 11.675], [6.641, 9.567, 5.543], [3.904, 3.24, 8.75], [10.012, 4.357, 9.12], [6.825, 10.014, 9.971], [6.643, 8.289, 7.857], [3.218, 6.219, 9.879], [9.67, 6.946, 12.088], [10.452, 10.129, 18.593], [7.672, 0.173, 7.649], [1.428, 9.538, 15.677], [0.144, 10.117, 7.856], [0.609, 8.67, 5.688], [5.844, 3.1, 6.987], [0.024, 8.908, 8.937], [0.727, 7.261, 6.488], [7.322, 1.73, 5.463], [1.55, 5.56, 13.729], [0.213, 6.002, 12.924], [2.558, 7.405, 10.822], [1.306, 0.767, 5.931], [0.179, 10.134, 6.226], [5.562, 10.315, 10.87], [0.671, 2.4, 7.904], [2.202, 6.892, 14.345], [3.73, 6.478, 6.755], [7.495, 7.1, 5.729], [4.668, 1.032, 10.235], [7.357, 3.101, 6.369], [7.534, 8.806, 20.634], [4.364, 2.358, 13.156], [7.435, 7.074, 24.109], [1.082, 3.684, 20.394], [2.601, 2.774, 19.588], [8.583, 1.824, 24.537], [2.456, 0.095, 19.018], [8.909, 3.575, 22.724], [5.09, 10.42, 18.699], [7.678, 6.913, 18.825], [3.333, 5.32, 24.534], [0.936, 3.571, 22.531], [0.896, 8.823, 24.49], [2.796, 1.239, 12.862], [5.98, 9.23, 17.087], [8.584, 8.822, 24.537], [9.33, 5.35, 18.935], [6.184, 3.576, 22.524], [1.47, 0.344, 17.153], [3.961, 1.728, 18.73], [1.238, 7.018, 20.391], [7.436, 3.574, 24.11], [3.339, 8.827, 24.533], [6.143, 8.825, 24.478], [4.775, 8.826, 23.004], [10.151, 8.936, 20.878], [10.027, 8.824, 23.015], [3.338, 1.824, 24.533], [4.976, 8.791, 20.91], [3.655, 3.574, 22.716], [2.259, 5.354, 20.376], [7.322, 7.839, 16.42], [2.448, 7.438, 18.689], [3.659, 7.074, 22.724], [5.369, 3.115, 18.564], [4.774, 1.826, 23.003], [7.438, 0.073, 24.11], [0.894, 1.825, 24.492], [10.026, 1.825, 23.016], [2.188, 3.572, 24.114], [6.418, 0.066, 20.387], [9.164, 1.286, 14.643], [8.908, 7.077, 22.719], [6.138, 5.325, 24.481], [2.188, 7.074, 24.115], [6.185, 7.072, 22.522], [0.937, 7.077, 22.53], [5.396, 5.344, 20.733], [3.658, 0.077, 22.717], [3.088, 1.51, 16.949], [7.596, 9.941, 18.298], [2.193, 0.074, 24.115], [6.877, 2.671, 14.178], [6.219, 7.174, 20.346], [0.221, 1.805, 16.822], [0.121, 1.795, 20.823], [2.227, 8.816, 20.846], [0.891, 5.328, 24.482], [7.816, 4.249, 19.55], [8.581, 5.327, 24.534], [4.772, 5.324, 23.006], [6.245, 3.429, 20.371], [6.142, 1.827, 24.477], [10.289, 7.181, 18.908], [4.953, 1.664, 20.813], [8.988, 8.737, 19.196], [5.244, 7.73, 18.65], [8.911, 0.074, 22.724], [0.937, 0.073, 22.535], [6.186, 0.073, 22.524], [0.925, 10.482, 20.438], [10.022, 5.327, 23.009], [8.73, 5.55, 16.977], [8.122, 2.148, 17.628], [5.623, 1.063, 14.034], [6.379, 0.094, 15.703], [0.13, 3.934, 18.635], [4.223, 8.608, 16.256], [8.277, 7.024, 12.848], [3.805, 0.097, 14.195], [7.464, 1.68, 20.175], [1.442, 1.924, 13.977], [9.174, 9.089, 14.786], [10.201, 5.398, 20.873], [3.596, 8.855, 19.348], [3.583, 5.331, 17.584], [2.281, 4.895, 10.018], [9.236, 3.787, 14.361], [6.04, 5.51, 16.921], [0.342, 2.93, 15.192], [6.48, 5.156, 12.492], [3.083, 8.695, 14.65]]}, "structure_after_r2SCAN": {"cell_angstrom": [10.5, 10.5, 30.0], "elements": "O O O O Si O Si O O O O O Si O O Si Si Si O Si Si O O O Si O Si O O Si O O O Si O O O O O Si Si O O Si O O O O O Si Si O O O O O O Si Si O Si O O O Si Si O O Si O O Si O O Hf Hf O O O O O O O O O Hf Hf O Hf O Hf Hf Hf Hf O O Hf O Hf O O O O O O O O Hf Hf O Hf Hf Hf O O O Hf O O O O O O Hf O Hf O O O O O O Hf Hf O O O Hf O O O O Hf Hf O Ra Zr O O O O O O O Ra O Zr Ra O O O Zr Ra Zr", "tags": "10110000110111101011100100001110110111110001000101110100000011100101001011211212112221121211122221221211121222221122222121121111121221211112221211111111111111111111", "positions_angstrom": [[4.375, 9.063, 10.633], [8.443, 6.073, 8.004], [9.626, 6.564, 10.418], [5.84, 0.04, 12.28], [9.724, 2.888, 8.485], [2.887, 0.908, 8.19], [4.263, 3.494, 7.158], [10.034, 6.24, 5.994], [0.938, 9.395, 10.132], [0.325, 3.224, 11.478], [4.219, 4.968, 6.491], [1.145, 4.544, 14.963], [3.484, 1.832, 9.433], [4.53, 6.34, 10.827], [2.007, 9.631, 12.561], [7.697, 0.242, 6.015], [1.823, 3.779, 11.131], [8.454, 5.959, 6.371], [0.212, 0.683, 11.894], [3.896, 7.782, 11.487], [7.111, 5.914, 16.668], [3.634, 6.554, 8.352], [2.22, 6.694, 6.188], [2.233, 4.446, 12.562], [1.938, 1.7, 7.103], [7.77, 4.581, 5.781], [6.352, 8.117, 6.275], [4.83, 7.526, 6.13], [8.482, 2.078, 12.14], [8.19, 2.189, 13.757], [7.606, 4.809, 10.269], [3.028, 2.708, 6.402], [8.922, 8.862, 9.216], [8.815, 5.453, 9.488], [8.655, 2.882, 7.298], [9.409, 1.839, 9.711], [10.133, 8.474, 12.205], [4.136, 7.964, 13.041], [2.513, 2.327, 10.7], [9.819, 1.967, 11.263], [7.491, 9.409, 8.658], [9.236, 10.458, 5.572], [0.541, 7.594, 8.089], [0.671, 9.581, 11.689], [6.641, 9.567, 5.543], [3.904, 3.24, 8.75], [10.012, 4.357, 9.12], [6.752, 9.92, 9.968], [6.643, 8.289, 7.857], [3.163, 6.194, 9.865], [9.553, 6.893, 12.002], [10.143, 9.694, 18.164], [7.672, 0.173, 7.649], [1.03, 9.366, 15.314], [0.144, 10.117, 7.856], [0.609, 8.67, 5.688], [5.844, 3.1, 6.987], [0.024, 8.908, 8.937], [0.727, 7.261, 6.488], [7.322, 1.73, 5.463], [1.372, 5.409, 13.624], [0.086, 5.92, 12.802], [2.439, 7.37, 10.773], [1.306, 0.767, 5.931], [0.179, 10.134, 6.226], [5.418, 10.273, 10.757], [0.671, 2.4, 7.904], [2.166, 6.666, 14.182], [3.73, 6.478, 6.755], [7.495, 7.1, 5.729], [4.711, 1.081, 10.116], [7.357, 3.101, 6.369], [7.264, 8.302, 20.218], [3.822, 2.208, 13.166], [7.141, 6.593, 23.644], [0.698, 3.106, 19.951], [2.042, 1.641, 19.812], [8.289, 1.344, 24.072], [2.124, -0.47, 18.372], [8.615, 3.095, 22.259], [4.805, 10.065, 18.297], [7.423, 6.426, 18.337], [3.039, 4.84, 24.069], [0.641, 3.091, 22.066], [0.602, 8.343, 24.024], [2.2, 1.151, 13.249], [5.684, 8.79, 16.74], [8.29, 8.342, 24.072], [9.058, 4.92, 18.48], [5.89, 3.096, 22.059], [1.039, 0.299, 16.721], [3.561, 1.232, 18.564], [1.052, 6.434, 19.939], [7.141, 3.094, 23.645], [3.045, 8.347, 24.068], [5.848, 8.345, 24.013], [4.481, 8.346, 22.538], [9.868, 8.576, 20.455], [9.732, 8.344, 22.55], [3.044, 1.344, 24.068], [4.636, 8.286, 20.39], [3.36, 3.094, 22.251], [1.946, 4.663, 20.014], [6.961, 7.391, 15.948], [2.27, 6.688, 18.33], [3.365, 6.594, 22.259], [4.851, 2.742, 18.269], [4.48, 1.346, 22.538], [7.144, -0.408, 23.645], [0.6, 1.345, 24.026], [9.732, 1.345, 22.551], [1.894, 3.092, 23.648], [6.159, -0.414, 19.945], [8.646, 0.943, 14.613], [8.613, 6.597, 22.253], [5.844, 4.844, 24.016], [1.894, 6.594, 23.649], [5.891, 6.592, 22.057], [0.643, 6.596, 22.065], [5.149, 4.896, 20.303], [3.364, -0.404, 22.252], [2.562, 1.627, 16.868], [7.246, 9.442, 17.929], [1.899, -0.407, 23.65], [6.585, 2.466, 13.967], [5.941, 6.736, 19.883], [-0.423, 1.556, 16.879], [-0.414, 1.303, 20.438], [1.913, 8.337, 20.261], [0.596, 4.848, 24.017], [7.534, 3.786, 19.027], [8.286, 4.846, 24.068], [4.478, 4.843, 22.54], [5.98, 2.978, 19.941], [5.848, 1.346, 24.012], [10.03, 6.728, 18.556], [4.708, 1.215, 20.419], [8.774, 8.317, 18.794], [5.029, 7.273, 18.158], [8.617, -0.406, 22.259], [0.643, -0.407, 22.069], [5.892, -0.407, 22.059], [0.674, 10.096, 19.949], [9.728, 4.847, 22.544], [8.562, 5.148, 16.5], [7.399, 1.677, 17.044], [5.23, 0.942, 13.889], [5.98, -0.253, 15.413], [0.052, 3.718, 17.948], [3.715, 8.377, 16.262], [8.158, 6.93, 12.741], [3.387, 0.065, 14.42], [7.146, 1.224, 19.728], [0.987, 1.736, 14.626], [8.749, 8.864, 14.579], [9.89, 4.849, 20.39], [3.255, 8.308, 18.707], [3.413, 4.767, 16.929], [2.238, 4.861, 9.998], [8.968, 3.513, 14.286], [5.896, 4.965, 16.349], [-0.131, 3.108, 15.629], [6.367, 5.021, 12.488], [2.734, 8.541, 14.535]]}, "run_times": ["melt and quench of 2 cells with the learned potential PET-MAD, 64 runs (164 atoms): 1,951 to 5,797 s each on 4 vCPUs (AMD EPYC, Intel Xeon).", "r²SCAN relaxation, 128 runs (164 atoms): 260 to 1,866 s each on 16 vCPUs (AMD EPYC, Intel Xeon).", "HSE06 single point, 4 runs (164 atoms): 632 to 1,075 s each on 16 vCPUs (AMD EPYC, Intel Xeon)."]}